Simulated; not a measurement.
{"material": "amorphous Sb₃₈Ge₂₄Se₃₈", "nominal_atomic_percent": {"Ge": 24.0, "Sb": 38.0, "Se": 38.0}, "how_its_cells_were_made": "A learned potential (a NEP) cooled 6 melts of about 100 atoms (starting temperature 1200 K) at 0.7 K/ps, under 0.3 GPa, and another, PET-MAD, annealed them. VASP, in r²SCAN+rVV10 without spin, then relaxed each glass's atoms and volume at 0 K. The melts were cooled under a load, which was chosen to bring six trial glasses near their measured densities. So fast a quench leaves more disorder than a real glass has, and the composition may really crystallise or unmix.", "cell": "Number 4 of 6. One cell's values scatter about the glass's.", "atoms_in_the_cell": {"Ge": 24, "Sb": 38, "Se": 38}, "structure": {"method": "A learned potential's quench, last relaxed in r²SCAN+rVV10 by our DFT code.", "cubic_cell_side_angstrom": 14.237, "positions_angstrom": {"Ge": [[10.66, 1.12, 10.47], [11.26, 9.02, 5.86], [13.54, 7.06, 3.66], [13.77, 7.43, 7.75], [11.08, 1.75, 3.96], [13.67, 3.78, 7.92], [12.32, 12.21, 2.88], [14.09, 5.54, 0.4], [2.67, 6.57, 5.34], [8.98, 11.14, 3.11], [4.54, 13.62, 6.96], [5.99, 14.05, 1.5], [8.11, 10.31, 13.82], [3.96, 11.19, 1.82], [8.68, 13.74, 13.67], [14.22, 10.27, 10.06], [1.9, 12.7, 2.05], [3.49, 1.39, 7.96], [2.62, 11.88, 12.74], [1.41, 13.61, 4.31], [7.64, 0.94, 7.98], [7.56, 4.06, 9.9], [6.21, 3.92, 6.05], [5.43, 10.63, 14.0]], "Sb": [[13.97, 0.29, 10.27], [8.37, 7.76, 6.06], [12.53, 0.69, 2.0], [2.9, 6.39, 12.9], [5.43, 7.36, 8.48], [1.12, 2.05, 4.65], [4.37, 9.01, 3.39], [5.73, 6.52, 5.65], [0.49, 2.54, 1.76], [7.45, 11.25, 7.9], [2.31, 13.13, 10.32], [1.85, 10.8, 8.18], [10.61, 9.25, 11.61], [6.59, 0.05, 10.28], [11.71, 13.39, 6.71], [3.54, 3.76, 13.97], [11.93, 5.01, 10.81], [7.19, 9.24, 10.01], [7.09, 2.9, 3.67], [11.36, 0.78, 13.6], [0.75, 2.52, 11.78], [8.41, 3.46, 7.46], [6.54, 4.16, 13.88], [10.63, 6.54, 0.63], [6.46, 5.38, 2.33], [3.63, 4.57, 2.49], [13.88, 13.83, 13.09], [9.07, 7.41, 3.23], [2.24, 0.61, 0.46], [8.18, 2.04, 11.57], [3.12, 7.21, 1.43], [5.76, 6.58, 12.46], [2.83, 8.26, 9.45], [12.5, 3.4, 13.18], [3.98, 1.31, 10.57], [5.05, 5.0, 10.12], [12.84, 11.18, 13.22], [9.57, 7.76, 9.25]], "Se": [[0.0, 11.22, 1.58], [0.62, 7.78, 1.54], [5.96, 12.19, 2.93], [4.9, 11.79, 8.51], [5.72, 13.16, 13.53], [12.88, 2.06, 5.58], [9.0, 5.73, 10.88], [0.4, 4.65, 10.29], [4.26, 10.28, 11.85], [2.2, 8.91, 4.74], [12.56, 6.98, 13.13], [11.35, 3.06, 9.01], [12.21, 11.47, 10.4], [9.98, 14.07, 4.88], [6.92, 9.89, 5.74], [7.53, 9.21, 2.24], [3.2, 12.41, 5.42], [13.71, 12.31, 4.97], [1.18, 1.18, 7.64], [6.69, 14.12, 6.0], [8.86, 11.2, 11.45], [12.44, 5.19, 2.3], [10.45, 11.06, 6.92], [13.75, 9.41, 6.51], [3.95, 3.37, 6.66], [9.62, 3.65, 3.96], [10.99, 9.44, 3.34], [0.85, 10.06, 12.37], [12.18, 5.82, 7.26], [13.63, 7.94, 10.07], [8.76, 8.03, 13.19], [8.11, 0.87, 1.44], [9.88, 11.79, 0.69], [9.67, 13.95, 8.67], [4.22, 1.21, 2.29], [0.75, 5.3, 4.57], [1.78, 6.48, 7.71], [9.69, 4.3, 14.1]]}}, "density": {"method": "The volume that VASP's r²SCAN+rVV10 gave after the learned potential's quench.", "known_error": "It was about 4% under the measured density in 32 chalcogenide glasses and films.", "g_per_cm3": 5.39}, "thermal_conductivity": {"method": "Calculated by the harmonic theory of Allen and Feldman, in r²SCAN+rVV10 without spin, by our plane-wave PAW DFT code. That relaxed the cell's atoms again at its volume, to 0.003 eV/Å, and found its force constants by perturbation theory, at 300 eV and Γ. They were interpolated to 4×4×4 wavevectors. The long-ranged forces of the Born charges are left out in this cell, where the filled and empty levels at that k-point, which may be a defect's, lie within 0.5 eV, and the levels there are smeared by 0.05 eV. A mode's diffusivity sums its couplings to the others by the heat flux, and we gave that sum's delta function a Gaussian's standard deviation of 0.37 meV, which is four spacings of the lower half of the modes. The modes have Bose–Einstein statistics, and the structure is frozen at every temperature. Anharmonicity, the long free paths of sound waves, any electrons' heat and a film's interfaces are left out.", "known_error": "It usually reads low, and it failed its check on changes. For about 35 chalcogenide glasses and films at room temperature, it gave a median of about 0.75 of the measured value, and 0.6 to 1.15 for eight in ten. Most bulk selenides read about 0.7, as did Ge₂Sb₂Te₅, the best-measured film, while one laboratory's films and two Te-rich glasses mostly read high. It followed the changes among bulk Ge–Ga–Se glasses, but among like tellurides it did worse than assuming none. Other temperatures are unchecked, and many such glasses soften or crystallise below 600 K.", "at_300_k_w_per_m_k": 0.174, "along_x_y_and_z_at_300_k_w_per_m_k": [0.195, 0.155, 0.173], "by_temperature_w_per_m_k": {"100 K": 0.159, "150 K": 0.168, "200 K": 0.172, "250 K": 0.173, "300 K": 0.174, "400 K": 0.175, "500 K": 0.176, "600 K": 0.176}}, "run_times": ["r²SCAN+rVV10 relaxation, perturbation theory and Allen–Feldman sums in our DFT code (100 atoms): 1,123 s on 16 vCPUs (AMD EPYC)."]}